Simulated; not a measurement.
{"material": "amorphous SiO₂/largely crystalline HfO₂ with an oxide layer of 75% Na and 25% Mo", "family": "dipole layers between amorphous silica and largely crystalline hafnia", "design": {"dopant": "Na", "codopant": "Mo", "share": 25}, "added_cations_1e14_per_cm2": {"Mo": 1.81, "Na": 5.44}, "method": "Learned potentials made this structure. NEP89 quenched the two films, and PET-MAD relaxed them, and then, with every mass set to 25 u, melted the middle of the stack at 5000 K, held it at 3200 K for 4.5 ps, cooled it to 1400 K in 9 ps and then to 100 K, and relaxed it. r²SCAN at 500 eV (PAW, Γ point, dipole correction) then relaxed it for up to 12 steps, towards 0.12 eV/Å. Atoms tagged 0 stayed where the potentials put them, and those tagged 2 moved as one body. The undoped stacks' and crystalline oxides' values were calculated beforehand in the DFT code, with the same PAW files. A threshold shift is the vacuum step of a blank, which is the same stack with a layer of HfO₂, less this stack's.", "check_against_measurements": "This method missed its check: for six elements, differences between mean shifts were 0.32 V off, where 0.25 was allowed and predicting no change gives 0.44. That supports a large change's direction, and not its size. The other quantities are unchecked. No measured shift was compared for Mo. No measured shift was compared for Na.", "limits": "There is no silicon channel, gate metal or fixed charge, and the layer was put at the interface by hand. The potentials have no explicit long-range electrostatics. PET-MAD's energies favour large dipoles more than r²SCAN's do, so it probably exaggerates differences between layers. The slab's free faces can set its gap. The melt's height is fixed by an assumed volume for each oxide, which the added thickness mostly repeats.", "note": "This is one small glass. Its step scatters from glass to glass by 0.6 to 1.2 V, depending on the layer, so only the mean of many is a prediction. A state's shares are as the DFT code divides it among the atoms, and another division would give other shares.", "zero_of_the_shifts": "The blank only adds HfO₂ to HfO₂, which should shift nothing, yet its vacuum step lies 0.26 ± 0.05 V from that of the stack with no layer, for an unknown cause. So the zero of these shifts is unsure by about that much, and those from the blank were mostly more negative than the measured ones.", "threshold_shift_of_all_cells_V": {"mean": -1.388, "standard_error": 0.07, "cells": 127, "mean_from_the_stack_with_no_layer": -1.122}, "r2SCAN": {"vacuum_step_hafnia_less_silica_eV": -0.936, "slab_gap_eV": 2.567, "highest_filled_state_shares": {"O": 0.94, "Si": 0.05, "Hf": 0.0, "Na": 0.01, "Mo": 0.0}, "lowest_empty_state_shares": {"O": 0.36, "Si": 0.01, "Hf": 0.02, "Na": 0.0, "Mo": 0.6}, "threshold_shift_V": -0.987, "largest_force_left_eV_per_angstrom": 0.095, "dopants": {"Mo": {"effective_coordination_number": 4.08, "oxygen_bond_angstrom": 1.804, "share_of_its_oxygens_on_Si": 0.2, "share_of_its_oxygens_on_Hf": 0.5}, "Na": {"effective_coordination_number": 3.79, "oxygen_bond_angstrom": 2.328, "share_of_its_oxygens_on_Si": 0.6, "share_of_its_oxygens_on_Hf": 0.4}}, "Si_O_Si_bridges": 43, "oxygens_on_one_Si": 10, "O_O_bonds": 0}, "structure_from_the_learned_potentials": {"cell_angstrom": [10.5, 10.5, 29.0], "elements": "O O O O O Si O Si O O O O Si O Si O Si O Si O O O O Si O Si Si Si O Si O O O Si O Si Si O Si Si O O Si O O Si O Si O O O O O O O Si Si O O O O Si O O O O O O Si O O Si O O O O Hf O Hf Hf Hf Hf O O O O O O O Hf O O O O O O Hf O Hf Hf O O O O O O Hf O O O O Hf O Hf O O O Hf O Hf O O O O Hf O O O O O Hf Hf Hf O O Hf Hf O O Hf O Hf Hf Hf Na Na Na O O Na Na O Mo O Mo Na O O O O O", "tags": "11101000101010011001111111101001000111111101001000110011101000000100001011211122222121222121112122121111212211212121222222112212221211111211211211111111111111111", "positions_angstrom": [[4.256, 1.891, 10.337], [2.175, 7.896, 10.108], [5.836, 6.491, 11.919], [7.817, 4.798, 8.12], [0.085, 4.248, 12.239], [1.522, 1.25, 6.37], [5.402, 3.393, 7.864], [4.64, 0.647, 6.501], [4.07, 10.486, 14.91], [2.52, 8.545, 5.55], [4.021, 4.45, 9.961], [1.077, 5.396, 6.85], [4.635, 0.486, 9.661], [9.558, 6.74, 8.082], [8.636, 4.002, 6.964], [9.591, 0.959, 9.515], [1.788, 8.3, 14.255], [3.071, 0.876, 6.256], [10.462, 2.067, 8.723], [3.309, 7.765, 14.734], [0.069, 9.499, 11.056], [7.622, 6.789, 9.895], [2.951, 10.165, 17.409], [9.872, 5.586, 11.621], [0.168, 1.562, 11.889], [1.11, 8.268, 11.342], [2.711, 0.131, 15.818], [1.106, 8.886, 6.267], [8.497, 6.145, 12.319], [4.436, 5.568, 5.868], [0.708, 10.421, 5.807], [0.662, 3.016, 9.839], [4.964, 9.688, 5.867], [10.241, 6.297, 6.662], [1.336, 2.779, 5.764], [6.874, 10.079, 11.855], [3.746, 6.906, 16.028], [8.28, 0.434, 11.67], [3.966, 3.251, 11.192], [9.786, 0.447, 11.062], [2.518, 5.878, 16.311], [9.517, 5.063, 10.131], [2.011, 4.146, 6.396], [2.019, 8.587, 12.632], [1.316, 8.785, 7.894], [4.153, 4.334, 8.348], [2.41, 3.178, 11.742], [5.995, 3.208, 6.339], [0.04, 7.7, 5.884], [4.352, 5.691, 7.489], [0.368, 6.848, 11.531], [6.234, 0.107, 13.252], [7.597, 3.036, 6.233], [9.241, 5.176, 5.995], [3.273, 10.075, 9.581], [0.84, 2.994, 11.442], [7.249, 6.973, 11.492], [9.753, 3.099, 7.705], [7.437, 8.558, 11.886], [5.626, 4.54, 5.474], [3.855, 8.33, 7.788], [4.02, 8.399, 6.159], [4.667, 7.1, 5.423], [5.421, 1.825, 5.735], [1.115, 1.322, 7.915], [5.833, 10.315, 10.577], [2.792, 3.655, 7.75], [5.012, 0.698, 8.085], [2.661, 8.774, 8.811], [3.067, 4.83, 5.354], [4.925, 3.568, 12.386], [8.626, 5.834, 9.05], [2.333, 0.211, 19.885], [7.371, 5.196, 17.924], [2.25, 1.922, 23.644], [9.234, 2.908, 19.889], [3.899, 9.362, 19.148], [2.086, 5.47, 20.011], [7.5, 8.32, 23.217], [2.248, 5.734, 22.122], [0.499, 8.321, 23.22], [0.5, 3.07, 23.219], [7.5, 6.847, 21.829], [9.339, 0.213, 20.073], [0.499, 9.572, 21.635], [8.897, 5.91, 16.153], [0.5, 1.599, 21.83], [5.75, 7.175, 23.643], [0.5, 4.322, 21.637], [5.699, 6.544, 18.178], [9.247, 9.614, 23.591], [0.38, 0.149, 18.046], [3.83, 7.686, 17.536], [0.402, 5.309, 18.005], [9.248, 1.922, 23.643], [0.431, 2.651, 18.025], [4.0, 8.32, 23.22], [7.498, 1.597, 21.829], [6.032, 1.392, 18.04], [5.749, 5.734, 22.121], [7.453, 7.727, 17.979], [6.94, 4.094, 15.022], [5.87, 5.413, 19.982], [5.521, 8.124, 19.496], [2.249, 7.173, 23.646], [9.204, 8.218, 19.706], [5.748, 0.484, 22.119], [9.249, 7.173, 23.645], [5.633, 0.164, 19.734], [2.284, 1.66, 16.095], [3.997, 4.32, 21.638], [0.504, 9.262, 19.5], [7.499, 9.571, 21.634], [2.095, 6.526, 18.305], [3.997, 9.57, 21.636], [1.618, 9.732, 15.044], [2.247, 9.615, 23.594], [2.248, 0.485, 22.12], [0.5, 6.848, 21.83], [9.249, 0.485, 22.118], [5.749, 1.924, 23.644], [5.748, 4.366, 23.596], [7.752, 2.775, 17.726], [9.187, 5.494, 19.93], [7.499, 3.069, 23.22], [3.999, 1.598, 21.83], [6.555, 1.402, 15.77], [3.999, 6.846, 21.833], [7.497, 4.321, 21.636], [2.246, 4.365, 23.596], [7.543, 4.043, 19.596], [9.25, 5.734, 22.121], [7.384, 9.197, 19.461], [7.736, 0.172, 18.113], [5.963, 2.793, 19.647], [2.091, 1.48, 18.19], [4.143, 3.778, 19.603], [9.249, 4.363, 23.593], [2.334, 8.164, 19.613], [9.341, 1.419, 18.479], [5.75, 9.615, 23.593], [0.508, 4.036, 19.557], [9.246, 6.713, 18.257], [3.999, 3.069, 23.221], [3.548, 3.728, 16.254], [5.55, 5.371, 13.73], [3.888, 6.55, 11.064], [5.422, 10.083, 17.105], [6.962, 8.956, 15.197], [8.839, 7.649, 14.48], [0.541, 5.308, 15.397], [4.134, 2.241, 18.021], [5.901, 10.304, 15.308], [0.564, 7.348, 14.481], [8.149, 4.237, 16.248], [6.579, 2.408, 13.324], [5.228, 6.277, 16.028], [0.46, 7.796, 17.972], [4.041, 5.166, 18.248], [9.494, 3.329, 15.713], [2.287, 2.944, 19.685]]}, "structure_after_r2SCAN": {"cell_angstrom": [10.5, 10.5, 29.0], "elements": "O O O O O Si O Si O O O O Si O Si O Si O Si O O O O Si O Si Si Si O Si O O O Si O Si Si O Si Si O O Si O O Si O Si O O O O O O O Si Si O O O O Si O O O O O O Si O O Si O O O O Hf O Hf Hf Hf Hf O O O O O O O Hf O O O O O O Hf O Hf Hf O O O O O O Hf O O O O Hf O Hf O O O Hf O Hf O O O O Hf O O O O O Hf Hf Hf O O Hf Hf O O Hf O Hf Hf Hf Na Na Na O O Na Na O Mo O Mo Na O O O O O", "tags": "11101000101010011001111111101001000111111101001000110011101000000100001011211122222121222121112122121111212211212121222222112212221211111211211211111111111111111", "positions_angstrom": [[4.276, 1.828, 10.36], [2.165, 7.823, 10.028], [5.803, 6.494, 11.87], [7.817, 4.798, 8.12], [0.094, 4.23, 12.223], [1.522, 1.25, 6.37], [5.402, 3.393, 7.864], [4.64, 0.647, 6.501], [4.008, 9.688, 14.592], [2.52, 8.545, 5.55], [4.009, 4.408, 9.966], [1.077, 5.396, 6.85], [4.645, 0.446, 9.642], [9.558, 6.74, 8.082], [8.636, 4.002, 6.964], [9.59, 0.957, 9.504], [1.77, 7.64, 14.018], [3.071, 0.876, 6.256], [10.462, 2.067, 8.723], [3.296, 7.046, 14.371], [0.135, 9.51, 11.02], [7.602, 6.766, 9.859], [3.003, 9.488, 17.145], [9.817, 5.525, 11.589], [0.15, 1.544, 11.88], [1.058, 8.177, 11.208], [2.705, -0.597, 15.568], [1.106, 8.886, 6.267], [8.425, 6.03, 12.302], [4.436, 5.568, 5.868], [0.708, 10.421, 5.807], [0.675, 3.005, 9.834], [4.964, 9.688, 5.867], [10.241, 6.297, 6.662], [1.336, 2.779, 5.764], [6.909, 9.958, 11.71], [3.777, 6.228, 15.687], [8.283, 0.374, 11.626], [3.955, 3.202, 11.172], [9.796, 0.424, 11.037], [2.562, 5.184, 15.955], [9.426, 4.954, 10.124], [2.011, 4.146, 6.396], [2.016, 8.233, 12.498], [1.316, 8.785, 7.894], [4.153, 4.334, 8.348], [2.405, 3.121, 11.744], [5.995, 3.208, 6.339], [0.04, 7.7, 5.884], [4.352, 5.691, 7.489], [0.164, 6.852, 11.265], [6.15, -0.131, 13.069], [7.597, 3.036, 6.233], [9.241, 5.176, 5.995], [3.267, 10.055, 9.603], [0.836, 2.965, 11.432], [7.233, 6.916, 11.446], [9.753, 3.099, 7.705], [7.54, 8.482, 11.757], [5.626, 4.54, 5.474], [3.855, 8.33, 7.788], [4.02, 8.399, 6.159], [4.667, 7.1, 5.423], [5.421, 1.825, 5.735], [1.115, 1.322, 7.915], [5.89, 10.234, 10.44], [2.792, 3.655, 7.75], [5.012, 0.698, 8.085], [2.661, 8.774, 8.811], [3.067, 4.83, 5.354], [4.908, 3.493, 12.377], [8.626, 5.834, 9.05], [2.346, -0.491, 19.557], [7.431, 4.552, 17.574], [2.283, 1.187, 23.275], [9.265, 2.193, 19.539], [3.939, 8.657, 18.864], [2.152, 4.746, 19.639], [7.532, 7.585, 22.848], [2.281, 4.998, 21.753], [0.532, 7.586, 22.851], [0.532, 2.334, 22.85], [7.532, 6.112, 21.46], [9.339, -0.515, 19.691], [0.531, 8.836, 21.266], [8.993, 5.263, 15.83], [0.533, 0.863, 21.46], [5.783, 6.44, 23.274], [0.533, 3.586, 21.268], [5.754, 5.873, 17.819], [9.28, 8.879, 23.221], [0.42, -0.535, 17.702], [3.839, 7.016, 17.179], [0.442, 4.624, 17.654], [9.281, 1.187, 23.274], [0.464, 1.97, 17.666], [4.033, 7.584, 22.851], [7.531, 0.862, 21.46], [6.046, 0.748, 17.695], [5.781, 4.998, 21.752], [7.506, 7.082, 17.599], [7.006, 3.545, 14.716], [5.904, 4.712, 19.612], [5.571, 7.428, 19.136], [2.282, 6.438, 23.276], [9.242, 7.514, 19.348], [5.781, -0.251, 21.75], [9.282, 6.438, 23.276], [5.675, -0.532, 19.402], [2.308, 0.945, 15.775], [4.03, 3.584, 21.269], [0.545, 8.561, 19.134], [7.531, 8.835, 21.264], [2.133, 5.828, 17.949], [4.03, 8.834, 21.267], [1.553, 8.948, 14.97], [2.279, 8.88, 23.224], [2.281, -0.251, 21.751], [0.532, 6.112, 21.461], [9.282, -0.25, 21.749], [5.782, 1.189, 23.275], [5.781, 3.63, 23.226], [7.85, 2.142, 17.34], [9.231, 4.781, 19.571], [7.532, 2.334, 22.851], [4.032, 0.862, 21.461], [6.322, 0.913, 15.556], [4.032, 6.111, 21.464], [7.53, 3.585, 21.267], [2.279, 3.629, 23.227], [7.59, 3.361, 19.23], [9.282, 4.999, 21.751], [7.433, 8.534, 19.087], [7.752, -0.47, 17.739], [6.007, 2.121, 19.264], [2.125, 0.81, 17.88], [4.166, 3.11, 19.224], [9.281, 3.628, 23.224], [2.366, 7.45, 19.271], [9.376, 0.732, 18.121], [5.782, 8.88, 23.223], [0.537, 3.336, 19.195], [9.29, 6.031, 17.917], [4.032, 2.334, 22.852], [3.622, 3.0, 15.78], [5.868, 5.137, 13.55], [3.748, 6.531, 11.319], [5.441, 9.406, 16.785], [6.951, 8.467, 14.753], [8.89, 7.2, 14.444], [0.597, 4.611, 14.962], [4.141, 1.583, 17.689], [5.833, 9.747, 15.008], [0.557, 6.65, 14.068], [8.253, 3.585, 15.899], [6.416, 2.078, 13.165], [5.286, 5.673, 15.69], [0.501, 7.116, 17.608], [4.09, 4.494, 17.866], [9.559, 2.687, 15.254], [2.312, 2.25, 19.356]]}, "run_times": ["melt and quench of 2 cells with the learned potential PET-MAD, 64 runs (161 atoms): 1,928 to 7,036 s each on 4 vCPUs (AMD EPYC, Intel Xeon).", "r²SCAN relaxation, 127 runs (161 atoms): 103 to 718 s each on 16 vCPUs (AMD EPYC, Intel Xeon).", "HSE06 single point, 4 runs (161 atoms): 745 to 790 s each on 16 vCPUs (AMD EPYC, Intel Xeon)."]}